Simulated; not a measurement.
{"formula": "HfRuSn", "space_group": "P-62m", "property": "electric field gradients and quadrupole couplings", "method": {"name": "r²SCAN", "program": "dft", "known_error": "In our tests on 74 crystals, 83 quadrupole couplings of various elements lay typically 10% from the measured ones, and within 25% four times in five, though small ones can be far off."}, "notes": ["The gradients are for atoms at rest. Vzz is the tensor's principal value of largest size. A coupling is the size of eQVzz/h, for the isotope's tabulated quadrupole moment Q (Stone, IAEA, INDC(NDS)-0833, 2021). A site's number counts its element's sites in the structure's order.", "Spin–orbit coupling is left out, which can move the gradients at and beside Hf and Sn. In our tests it moved some heavy elements' by next to nothing, and Bi's in Bi₂Se₃ by over half."], "caution": "Some of these results are doubtful; see the notes after them.", "structure": {"cell": {"a": 7.613, "c": 3.298}, "sites": [["Hf", "3f", 0.388, 0, 0], ["Ru", "1a", 0, 0, 0], ["Ru", "2d", "1/3", "2/3", 0.5], ["Sn", "3g", 0.7191, 0, 0.5]], "relaxed_in": "r²SCAN", "starting_structure": "a calculated one from the Alexandria database"}, "values": {"sites": {"Hf": {"Vzz_1e21_V_per_m2": 11.4, "asymmetry": 0.47, "Vzz_axis": "at right angles to c (towards a neighbouring Ru)", "isotope": "177Hf", "quadrupole_coupling_size_MHz": 926, "highest_NQR_line_MHz": 194}, "Ru1": {"Vzz_1e21_V_per_m2": 19.3, "asymmetry": 0.0, "isotope": "101Ru", "quadrupole_coupling_size_MHz": 214, "highest_NQR_line_MHz": 64.3}, "Ru2": {"Vzz_1e21_V_per_m2": 11.4, "asymmetry": 0.0, "isotope": "101Ru", "quadrupole_coupling_size_MHz": 127, "highest_NQR_line_MHz": 38.0}, "Sn": {"Vzz_1e21_V_per_m2": 16.5, "asymmetry": 0.08}}}, "ground_state": {"method": "r²SCAN", "program": "dft", "energy_above_hull_meV_per_atom": 35, "magnetic_order": "none"}, "notes_on_the_results": {"notes": ["At Ru1, Ru2 and Sn, a coarser mesh of k-points may change the gradient by up to a quarter, or by 0.04 × 10²¹ V/m² where it is small."]}, "run_times": {"this_property": ["r²SCAN single point with electric field gradients (9 atoms, 3,025 k-points): 45 s on 16 vCPUs (Intel Xeon).", "r²SCAN single point with electric field gradients (9 atoms, 1,539 k-points): 70 s on 4 vCPUs (Intel Xeon).", "Together these used 17 vCPU-minutes."]}}